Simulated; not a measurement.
{"formula": "Na3LaPu2S6", "space_group": "C2/m", "property": "refractive index and optical absorption", "method": {"name": "r²SCAN by independent particles, moved to HSE06's gap, without excitons, local fields, phonons or spin–orbit coupling", "program": "dft", "known_error": "We have no test on magnets, and in our tests on 54 other crystals with direct gaps over 1.2 eV, it missed the refractive index measured below the gap by 3% on average."}, "notes": ["Spin–orbit coupling, which is left out, splits a partly filled f shell, and may change the gap and this spectrum markedly.", "The onsets share the error of HSE06's gap. We have no test on such magnets, and in our tests on four magnetic dioxides of actinides HSE06 missed the measured gap by 0.3 eV on average.", "The remaining notes are on the crystal's structure and ground state.", "A partly filled 5f shell has several states in r²SCAN, and a calculation can end in one that is up to 0.1 eV per atom above the lowest, with another gap and another ranking of the magnetic orders.", "r²SCAN puts the filled 5f levels of plutonium too high and the empty ones too low, so the real gap may be much wider than r²SCAN's.", "r²SCAN can choose the wrong magnetic order, or give one to a crystal that really has none."], "caution": "Some of these results are doubtful; see the notes after them.", "structure": {"cell": {"a": 7.191, "b": 12.375, "c": 7.013, "beta": 109.93}, "sites": [["Na", "2a", 0, 0, 0], ["Na", "4g", 0, 0.3329, 0], ["La", "2d", 0, 0.5, 0.5], ["Pu", "4h", 0, 0.1667, 0.5], ["S", "4i", 0.2374, 0, 0.7335], ["S", "8j", 0.2476, 0.3295, 0.7327]], "relaxed_in": "r²SCAN", "starting_structure": "a calculated one from the Alexandria database"}, "values": {"refractive_index_at_long_wavelengths": 2.19, "electronic_permittivity": 4.8, "refractive_index_at_589_nm": 2.31, "refractive_index_at_589_nm_by_polarisation": {"nearly perpendicular to the ab plane": 2.12, "at 5° from a": 2.38, "along b": 2.41}, "birefringence_at_long_wavelengths": 0.208, "birefringence_at_589_nm": 0.284, "abbe_number": null, "onset_of_direct_absorption_at_1_per_μm_eV": 2.66, "onset_above_band_gap_eV": 0.57, "onset_of_direct_absorption_at_10_per_μm_eV": 3.69, "direct_absorption_at_589_nm_per_μm": 0, "efficiency_of_an_ideal_solar_cell_0.5_μm_thick_by_direct_absorption_percent": 7.8}, "ground_state": {"method": "r²SCAN", "program": "dft", "energy_above_hull_meV_per_atom": 1, "magnetic_order": "ferromagnetic", "kind_of_order_is_decided_in_this_method": false}, "notes_on_the_results": {"notes": ["Every transition is moved up by 1.76 eV, which makes the least direct gap 2.47 eV, as in HSE06. The band gap in HSE06 is 2.09 eV, and without phonons nothing is absorbed between the two.", "The transition across r²SCAN's least direct gap, at Γ, is forbidden or nearly so: its Kane energy 2|p|²/m is under 0.01 eV. The first transition at that point whose mean Kane energy is 1 eV or more lies 2.21 eV higher.", "The polarisations' onsets lie close together: their spread, from where one reaches 1 per μm to where all do, is 0.06 eV.", "Up to 9 eV, the mean ε₂, smoothed by 0.1 eV, has peaks of 0.89 at 2.9 eV, 2.5 at 4.8 eV and 5.4 at 6.1 eV.", "The mean index rises by 0.1494 from 656 to 486 nm, for an Abbe number of 8.7, which doesn't count, since the crystal absorbs at or near those wavelengths.", "Sunlight (AM1.5G) offers 12.6 mA/cm² above the band gap of 2.09 eV, of which a film 500 nm thick on a mirror, with no reflection at its front, absorbs 4.8 by direct transitions. With only the radiative loss of a perfect absorber with that gap, a film's efficiency would be 7.8%. With so indirect a gap a real film also absorbs with a phonon's help, as silicon does, and could be far more efficient. That is as uncertain as the absorption near the edge.", "The shift exceeds the gap that it corrects, so the strength of the absorption near the edge is uncertain. Where that absorption is strong, the index is uncertain too, even at long wavelengths. In a magnet one shift for all transitions is crude, and those within an ion's own shell, which colour many such crystals, are missing. With Pu, spin–orbit coupling could lower the edge by anything from almost nothing to about 1.2 eV, and no value from this spectrum is corrected for that. If p, d or f levels of Pu form a band edge, spin–orbit coupling mixes them, which can brighten a weak or forbidden transition, though not one that parity forbids. r²SCAN misplaces the f levels of La and Pu, so the transitions from or to them are unreliable.", "The remaining notes are on the crystal's structure and ground state.", "The ground state's moments on plutonium are the spins alone, without the orbital moments that spin–orbit coupling brings. The real moments on plutonium, and their order, may be quite different, or they may vanish.", "The magnetic order is undecided, since the lowest states are too close to rank with confidence.", "The gap depends on the order: in r²SCAN and on the same k-points, another state, with opposed spins and no net moment, has a gap that is 0.22 eV wider."]}, "run_times": {"this_property": ["HSE06 single point with band energies, 2 runs (12 atoms, 3×3×3 k-mesh, bands at 5 k-points, spin-polarised): 3.6 to 6.3 min each on 16 vCPUs (Intel Xeon).", "PBEsol+U single point, 2 runs (12 atoms, 8 k-points, spin-polarised): 10 to 22 s each on 4 vCPUs (Intel Xeon).", "PBEsol+U search for the lowest filling of the orbitals (12 atoms, 8 k-points, spin-polarised, light settings): 57 s on 4 vCPUs (Intel Xeon).", "r²SCAN single point with independent-particle optics, 2 runs (12 atoms, 160 k-points, spin-polarised): 1.7 min (1 k-point for the optics, 55 empty bands) and 5.1 min (90 empty bands, k·p interpolation between the k-points) on 16 vCPUs.", "Together these used 4.6 vCPU-hours."]}}